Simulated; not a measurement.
{"material": "Eu on CdZnTe₂(001)", "family": "semiconductors under one contact", "design": {"semiconductor": "CdZnTe2", "face": "(001)", "contact": "Eu"}, "name": "Eu on CdZnTe₂(001)", "semiconductor": "CdZnTe2", "semiconductor_face": "(001)", "contact": "Eu", "contact_structure": "bcc", "contact_space_group": "Im-3m", "spin": "collinear, started from parallel moments", "terminating_element": null, "segregated_element": null, "method": "Periodic cells of alternating semiconductor and contact, each with two interfaces and its own orientation of the contact, which takes the strain. The learned potential PET-MAD chose each cell's endings and arrangement. Our DFT code then relaxed all but the semiconductor's middle in r²SCAN (PAW, 480 eV). A barrier joins r²SCAN's Fermi level to the bulk's HSE06 band edges through the electrostatic potential in that middle, with spin–orbit coupling in the valence edge. It and the interface energy are means of the cell's two interfaces. The interface energy is against the bulk semiconductor and the strained contact, whose strain energy is r²SCAN's, at the chemical potentials given, which are in the middle of any range that is left free, and against the pure element for any added atoms. What any stress in that crystal adds to their difference is taken out. The comparison with measurements doesn't test that strain energy. The interface energy with no reservoir has each cell at the potentials that favour it least, of those that the two crystals allow with the difference between the two mixed elements held as given. A relaxation has settled once its forces are under 0.12 eV/Å and the next step promises under 0.03 eV, or once they are under 0.35 eV/Å and two steps have gained under 0.03 eV.", "check_against_measurements": {"summary": "The calculated electron barriers were compared with 84 published values, for cleanly laid metals and a few silicides on 16 semiconductors, and their difference between two semiconductors under one contact was 0.42 eV off (root mean square), or 0.38 eV without two partly finished cases. Diamond, SiC, GaN and ZnO were then set aside, as their barriers had been 0.6 to 1.2 eV off in separate checks of changing the contact, and on the other eleven it was 0.30 eV off, against 0.58 eV for predicting none, with barriers that were 0.16 eV too low on average, and nearly 0.4 eV on ZnS, ZnTe and CdTe. The difference between two contacts on one III–V crystal was worse than predicting none, and so was that between two nitrides or other such compounds on Si or Ge. On Ge, counting a later comparison, six of the seven contacts that were calculated under 0.35 eV measure 0.49 to 0.60. The ordered alloys, InAs, GaSb, AlSb, AlP, BP, BAs, BeTe, CdSe, the polar faces of CdS, compound contacts on any of these but Si and Ge, hole barriers, interface energies and the effect of changing the face are unchecked.", "properties": {"electron barrier": {"bar": "missed, with an error in a change of 0.42 eV, against a bar of 0.40 and 1.50 for predicting no change, once two partly finished cases are counted", "least_change_taken_as_resolved": "0.45 eV"}}, "failed": {"a barrier's change between two contacts on one III–V crystal": "an error in a change of 0.22 eV, against a bar of 0.40 and 0.17 for predicting no change", "a barrier's change between two nitrides or other such compounds on Si or Ge": "an error in a change of 0.36 eV, against a bar of 0.40 and 0.26 for predicting no change"}}, "notes": ["every interface is clean and at 0 K; the search lets the outer 3 to 4 Å of each crystal mix, which for a reactive metal can take up most or all of the contact, as that may be only 11 Å thick", "the search is short and can miss the lowest arrangement, and the barriers have no image lowering or band bending", "the k-mesh is shifted to leave out the zone's centre, so states at a band's very edge aren't sampled; a negative barrier means that the Fermi level lies in the band, and its size is rough", "VASP supplied the band edges' small steps from the k-mesh to the true extrema, and the spin–orbit shift", "the learned potential was given Sr in place of Eu", "the two mixed elements' chemical potentials differ as the energies of formation of CdTe and ZnTe do, or as nearly as the contact allows", "CdZnTe₂ is an ordered crystal, which stands for the alloy with equal parts", "a parent compound's calculated gap is 0.2 to 0.4 eV too narrow, so this crystal's is probably narrower than the real alloy's"], "caution": "Some of these results are doubtful; see the notes after them.", "electron_barrier_eV": -0.37, "hole_barrier_eV": 1.85, "hse06_band_gap_eV": 1.48, "interface_energy_J_per_m2": -4.62, "interface_energy_with_no_reservoir_J_per_m2": -4.07, "values_are": "means over the cells", "cells_without_a_result": 0, "barrier_standard_error_eV": 0.28, "barrier_standard_error_is": "from the difference between a cell's two interfaces", "chemical_potentials_against_the_elements_eV": {"Cd": -0.56, "Zn": -0.56, "Te": -0.56, "Eu": 0.0}, "cells": [{"contact_face": "(100)", "contact_strains_percent": [0.4, 0.4], "area_angstrom2": 39.9, "formula": "Cd8Eu11Te21Zn8", "electron_barrier_eV": -0.37, "hole_barrier_eV": 1.85, "interface_energy_J_per_m2": -4.62, "rough_electron_barriers_at_the_semiconductors_upper_and_lower_faces_from_the_field_in_its_middle_eV": [-0.65, -0.09], "k_mesh": [4, 4, 1], "largest_force_eV_per_angstrom": 0.075, "relaxation_settled": true, "thickest_mixed_layer_angstrom": 10.5, "contact_atoms": 11, "contact_atoms_over_3.6_angstrom_from_the_semiconductors": 0, "structure_from_the_learned_potential": {"lattice_angstrom": [[4.468, 4.468, 0.0], [-4.468, 4.468, 0.0], [-6.278, 0.192, 40.825]], "species": ["Te", "Te", "Eu", "Te", "Eu", "Te", "Cd", "Cd", "Eu", "Te", "Te", "Zn", "Zn", "Te", "Te", "Cd", "Cd", "Te", "Te", "Zn", "Zn", "Te", "Te", "Cd", "Cd", "Te", "Te", "Zn", "Zn", "Te", "Te", "Cd", "Cd", "Te", "Te", "Eu", "Eu", "Te", "Te", "Eu", "Eu", "Zn", "Te", "Eu", "Eu", "Zn", "Eu", "Eu"], "cartesian_positions_angstrom": [[1.327, 4.187, -18.8], [-3.12, 4.235, -18.88], [1.321, 4.215, -15.2], [-0.874, 1.923, -14.793], [-3.058, 4.211, -14.836], [-0.885, 6.478, -15.449], [-0.232, 4.553, -12.284], [-2.814, 3.786, -11.247], [2.296, 4.453, -10.266], [-0.002, 2.244, -9.449], [-0.048, 6.663, -9.325], [0.075, 0.034, -7.822], [-0.069, 4.365, -7.801], [2.234, 4.468, -6.376], [-2.234, 4.468, -6.376], [2.234, 2.234, -4.653], [2.234, 6.702, -4.653], [0.0, 6.702, -2.929], [0.0, 2.234, -2.929], [0.0, 0.0, -1.464], [0.0, 4.468, -1.464], [2.234, 4.468, 0.0], [-2.234, 4.468, 0.0], [2.234, 2.234, 1.724], [2.234, 6.702, 1.724], [0.0, 6.702, 3.447], [0.0, 2.234, 3.447], [0.0, 0.0, 4.912], [0.0, 4.468, 4.912], [2.234, 4.468, 6.376], [-2.234, 4.468, 6.376], [2.236, 2.232, 8.039], [2.232, 6.702, 8.037], [-0.006, 2.219, 9.946], [-0.003, 6.687, 9.949], [-2.242, 4.453, 11.245], [2.223, 4.445, 11.246], [2.218, 2.194, 13.802], [-2.236, 2.199, 13.764], [-0.001, 4.436, 15.107], [-0.011, 8.87, 15.097], [-0.262, 2.16, 17.7], [0.024, 6.64, 17.756], [-2.287, 4.525, 18.957], [2.188, 4.291, 19.007], [-0.084, 2.167, 20.087], [-2.709, 2.18, 22.171], [-2.695, 6.626, 22.763]]}, "structure_relaxed_in_r2scan": {"lattice_angstrom": [[4.468, 4.468, 0.0], [-4.468, 4.468, 0.0], [-6.156, 0.167, 40.509]], "species": ["Te", "Te", "Eu", "Te", "Eu", "Te", "Cd", "Cd", "Eu", "Te", "Te", "Zn", "Zn", "Te", "Te", "Cd", "Cd", "Te", "Te", "Zn", "Zn", "Te", "Te", "Cd", "Cd", "Te", "Te", "Zn", "Zn", "Te", "Te", "Cd", "Cd", "Te", "Te", "Eu", "Eu", "Te", "Te", "Eu", "Eu", "Zn", "Te", "Eu", "Eu", "Zn", "Eu", "Eu"], "cartesian_positions_angstrom": [[1.397, 4.236, -18.544], [-3.067, 4.247, -18.522], [1.401, 4.262, -15.132], [-0.835, 2.016, -14.975], [-3.066, 4.254, -15.061], [-0.843, 6.502, -15.05], [-0.283, 4.559, -12.273], [-3.027, 3.92, -11.533], [2.244, 4.442, -10.16], [0.014, 2.179, -9.46], [-0.022, 6.676, -9.396], [0.101, -0.002, -7.874], [-0.101, 4.363, -7.878], [2.234, 4.468, -6.376], [-2.234, 4.468, -6.376], [2.234, 2.234, -4.653], [2.234, 6.702, -4.653], [0.0, 6.702, -2.929], [0.0, 2.234, -2.929], [0.0, 0.0, -1.464], [0.0, 4.468, -1.464], [2.234, 4.468, 0.0], [-2.234, 4.468, 0.0], [2.234, 2.234, 1.724], [2.234, 6.702, 1.724], [0.0, 6.702, 3.447], [0.0, 2.234, 3.447], [0.0, 0.0, 4.912], [0.0, 4.468, 4.912], [2.234, 4.468, 6.376], [-2.234, 4.468, 6.376], [2.229, 2.232, 8.115], [2.226, 6.7, 8.115], [-0.009, 2.215, 10.0], [-0.009, 6.682, 10.004], [-2.248, 4.443, 11.293], [2.221, 4.443, 11.294], [2.182, 2.201, 13.736], [-2.244, 2.202, 13.735], [-0.035, 4.464, 15.044], [-0.038, 8.862, 15.043], [-0.183, 2.182, 17.462], [-0.056, 6.652, 17.615], [-2.324, 4.455, 18.781], [2.142, 4.372, 18.791], [-0.154, 2.18, 19.87], [-2.525, 2.177, 22.228], [-2.514, 6.641, 22.316]]}}], "notes_on_the_results": {"notes": ["in cell 1 the two interfaces together are rich in the semiconductor's anions, as the search could choose among a face's endings and add atoms; a real contact with fewer to draw on could have another barrier", "in cell 1 none of the contact's atoms is clear of the semiconductor's, so the Fermi level is the reacted layer's, which needn't be a metal", "a thin film of so reactive a metal may not keep the strain whose energy is taken out of the interface energy, and that strain energy is worth under 0.01 J/m², or under 1% of the interface energy", "in the cell part of the thin contact has sheared or left its crystal's sites, and the interface energy includes what that gained", "at electron barriers under 0.16 eV the Fermi level is inside r²SCAN's own conduction band, whose electrons may hold the barrier up", "in its cell the two crystals have mixed, so the interface isn't abrupt: the barrier there is that of the mixed layer found, and not of the contact's own crystal and face, and the interface energy includes the heat of that reaction, as far as this thin cell and short search let it go", "the search could add or remove atoms at the chemical potentials given, as if from a reservoir, and the interface energy includes what that gained; had the two crystals been their only source, with pure elements left over or the alloy's proportions shifted, the same cells would give −4.07 J/m², or less if those elements reacted in turn", "the learned potential has this contact's own cell up to 8% from r²SCAN's, so its choice of cells is less sure", "along (001) this ordered alloy is a stack of pure planes, and the search tried only three of each face's four endings, so which parent compound's layer meets the contact, and a surplus of up to a plane, may come from that limit or from only a slight preference", "the learned potential has no spin; in r²SCAN the moments were started parallel, and some may have turned over; no other start was tried, though another order may lie lower, and the real crystal may be antiferromagnetic or nonmagnetic"]}, "run_times": ["structure search with the learned potential PET-MAD, 2 runs (48 to 99 atoms): 426 to 532 s each on 16 vCPUs (AMD EPYC).", "r²SCAN relaxation in our DFT code (48 atoms): 108 s on 16 vCPUs (AMD EPYC).", "r²SCAN single point in our DFT code (48 atoms): 1,020 s on 16 vCPUs (AMD EPYC).", "r²SCAN relaxation of the bulk contact, strained and unstrained, in our DFT code (1 atoms): 18 s on 4 vCPUs (AMD EPYC)."]}